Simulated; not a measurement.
{"formula": "MnGa", "space_group": "I4/mmm", "property": "optical response and colour of a metal", "method": {"name": "r²SCAN", "program": "dft", "known_error": "In our tests on 21 metals, its reflectance near 633 nm missed the measured one by 4 percentage points in the median, but by 19 to 28 in copper, TiN and AuAl₂, and in an earlier test by 38 in VN."}, "notes": ["The spectrum is that of independent particles, without local fields or spin–orbit coupling. The free electrons' damping isn't calculated, but taken as 0.1 eV. The transitions between bands are smeared by 0.1 eV, and their lifetimes, which would smooth peaks and dips, are left out.", "A reflectance is a flat surface's at normal incidence, and the colour is that of its mirror reflection in daylight. They and ε are means over polarisations. The film is free-standing and has that mean ε, and the sunlight is AM1.5G. The sphere is far smaller than the wavelength, and a value for a range is a mean over photon energy. The dip is the lowest clear local minimum from 390 to 750 nm, and its place is only rough.", "These are the figures of the magnetic order that is given, and can change much with that order. The plasma energy and colour can be far off if the moments are false.", "The lowest plasmon is taken as the first energy at which ε₁ rises through zero with an ε₂ under 2, or under 5 if that zero is sharp. The strongest peak of energy loss can lie far higher. Over 8 eV ε₁ often grazes zero, so the plasmon can be many eV wide, and another zero could have counted. Its energy hasn't been tested against measurement.", "The remaining notes are on the crystal's structure and ground state.", "r²SCAN can give a metal moments that are too large, or that the real one lacks, and can choose the wrong order.", "r²SCAN's large moments on Mn made several metals' volumes over 5% too large in our tests."], "caution": "The crystal's structure or ground state is in some doubt; see the notes after the results.", "values": {"unscreened_plasma_energy_of_free_electrons_eV": 4.74, "least_unscreened_plasma_energy_over_polarisations_eV": 3.54, "polarisation_of_plasmon_and_onset": "across c", "lowest_plasmon_eV": 14.44, "interband_onset_eV": null, "reflectance_percent": {"450 nm": 49, "550 nm": 54, "633 nm": 57, "650 nm": 57}, "permittivity_at_633_nm": {"ε1": -1.3, "ε2": 24}, "dip_in_reflectance": {"wavelength_nm": 440, "reflectance_percent": 49}, "interband_ε2": {"0.5 eV": 49, "0.75 eV": 28, "1 eV": 27, "1.25 eV": 21, "1.5 eV": 21, "2 eV": 23, "3 eV": 16, "5 eV": 8.5}, "plasmonic_quality_−ε1/ε2_at_633_nm": 0.05, "colour_CIELAB": {"L*": 79, "a*": 1, "b*": 4, "C*": 4}, "sunlight_absorbed_by_an_opaque_piece_percent": 42, "daylight_through_a_10_nm_film_percent": 22, "width_of_hyperbolic_range_eV": 0.0, "absorption_of_a_small_sphere_in_water_um2_per_um3": {"400 to 700 nm": 14, "700 to 1350 nm": 5.6}, "mean_interband_ε2_from_800_to_2500_nm": 27}, "structure": {"cell": {"a": 2.841, "c": 15.675}, "sites": [["Mn", "4e", 0, 0, 0.1938], ["Ga", "4e", 0, 0, 0.4206]], "relaxed_in": "r²SCAN", "starting_structure": "a calculated one from the Alexandria database"}, "ground_state": {"method": "r²SCAN", "program": "dft", "energy_above_hull_meV_per_atom": 119, "magnetic_order": "antiferromagnetic"}, "notes_on_the_results": {"notes": ["The free electrons' plasma energy is 4.74 eV (5.2 across c and 3.5 along c). The plasmon is given for light polarised across c, where the crystal conducts best. That polarisation's ε₁ first rises through zero at 1.42 eV, but with an ε₂ of 22 that is too damped to count as a plasmon. The lowest zero that is sharp, or has little loss, is the plasmon at 14.44 eV.", "Up to 8 eV, the mean ε₂ of the transitions between bands has local peaks of 26 at 1.8 eV and 16 at 4.5 eV. For light polarised across c, the ε₂ of the transitions between bands is already over 1 at 0.3 eV, the lowest energy that is looked at, so no onset is given. A clear window, in which it stays under 1 just above the plasmon, is looked for only where the plasmon lies under 5 eV.", "At 633 nm, depending on the polarisation, it reflects 54% across c and 63% along c, a contrast of 9 points.", "Between 0.5 and 5 eV, a small sphere of it in water absorbs with its most prominent peak at 3.99 eV, where its cross-section for each volume is 36 μm² per μm³ and ε is −0.63 + 11i for the polarisation that absorbs most. By 5 eV that cross-section has risen further, to 57. The sphere's plasmon needs ε₁ near −3.5 and a small ε₂.", "From 2.01 eV to 3.56 eV, ε₁ is negative for one polarisation and positive for another, and that is the widest of several such stretches. But to count as hyperbolic it has to be larger in size than ε₂ in both, and no such range is 0.05 eV wide. Within that stretch it comes nearest at 3.36 eV, where ε is −1.8 + 14i across c and 5.2 + 18i along c.", "The remaining notes are on the crystal's structure and ground state.", "The crystal lies 119 meV per atom above another structure of this formula, one from the Materials Project in space group P4/mmm."]}, "run_times": {"this_property": ["r²SCAN single point with independent-particle optics (4 atoms, 3,456 k-points, 30 empty bands, spin-polarised): 38 min on 4 vCPUs (AMD EPYC)."]}}